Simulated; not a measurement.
{"formula": "Cu3TaTeSe2S", "space_group": "Cm", "property": "Seebeck coefficient against doping and temperature", "of": {"carriers": "electrons"}, "method": {"name": "Boltzmann equation at a constant relaxation time, on r²SCAN's bands with spin–orbit coupling", "program": "The DFT code and BoltzTraP2 26.3.1", "known_error": "In our only tests with gaps over 1 eV in r²SCAN, on three oxides and TiCoSb, whose gaps reach 2.2 eV, it fell short of all 14 measured coefficients, typically by a third."}, "notes": ["BoltzTraP2 interpolated the bands from 440 k-points that symmetry leaves distinct, and misses further points near the edges by about 1 meV.", "Each mass is that of one parabolic band with as many electrons and the same conductivity or Seebeck coefficient.", "The values without an axis are for grains of all orientations side by side. In so low a symmetry the axes are the conductivity's principal ones, which are found anew at each doping and temperature.", "While one sign of carrier conducts, the coefficient depends on how the relaxation time changes with energy, and not on its length. The second set of values has scattering in proportion to the density of states, which in doped crystals missed measurements by more, nearly always falling short, and sometimes had the wrong sign.", "The highest power factor is sought among the dopings of 10¹⁷ to 10²¹ per cm³ that give the coefficient the carriers' own sign, and leave the Fermi level within 0.5 eV of the gap.", "Doping only moves the Fermi level in the static crystal's bands, which is crude at 10²¹ per cm³. Phonon drag and polarons are left out, and whether the crystal can be so doped or so heated isn't calculated.", "The remaining notes are on the crystal's structure and ground state.", "r²SCAN puts Cu's and Ag's filled d levels too high, so such a compound's gap is typically 0.6 to 1.1 eV too narrow, and can close."], "caution": "Some of these results are doubtful; see the notes after them.", "structure": {"cell": {"a": 8.033, "b": 8.074, "c": 5.712, "beta": 92.48}, "sites": [["Cu", "2a", 0, 0, 0], ["Cu", "4b", 0.2443, 0.2432, 0.4933], ["Ta", "2a", 0.992, 0, 0.4983], ["Te", "2a", 0.7204, 0, 0.2189], ["Se", "4b", 0.4995, 0.2533, 0.7441], ["S", "2a", 0.2235, 0, 0.2729]], "relaxed_in": "r²SCAN", "starting_structure": "a calculated one from the Materials Project"}, "values": {"net_doping_per_cm3": [1e+18, 1e+19, 1e+20, 1e+21], "seebeck_coefficient_microvolt_per_K": {"300 K": [-627, -429, -237, -76], "600 K": [-705, -507, -310, -120], "900 K": [-741, -544, -346, -150]}, "seebeck_coefficient_with_scattering_by_density_of_states_microvolt_per_K": {"300 K": [-566, -369, -183, -44], "600 K": [-654, -456, -261, -82], "900 K": [-694, -500, -302, -111]}, "seebeck_coefficient_by_axis_microvolt_per_K": {"best conducting": {"300 K": [-619, -421, -229, -80], "600 K": [-699, -500, -304, -123], "900 K": [-745, -547, -349, -152]}, "second": {"300 K": [-631, -433, -241, -72], "600 K": [-710, -511, -314, -116], "900 K": [-737, -539, -341, -147]}, "third": {"300 K": [-634, -437, -243, -77], "600 K": [-708, -510, -312, -120], "900 K": [-743, -546, -347, -151]}}, "conductivity_over_relaxation_time_1e18_per_ohm_m_s": {"300 K": [0.021, 0.21, 2.1, 20], "600 K": [0.019, 0.19, 1.9, 17], "900 K": [0.016, 0.16, 1.6, 14]}, "conductivity_over_relaxation_time_by_axis_1e18_per_ohm_m_s": {"best conducting": {"300 K": [0.024, 0.24, 2.4, 21], "600 K": [0.021, 0.21, 2.1, 18], "900 K": [0.017, 0.17, 1.7, 15]}, "second": {"300 K": [0.021, 0.21, 2.2, 21], "600 K": [0.02, 0.2, 2.0, 18], "900 K": [0.017, 0.17, 1.7, 14]}, "third": {"300 K": [0.018, 0.18, 1.8, 18], "600 K": [0.017, 0.17, 1.7, 15], "900 K": [0.014, 0.14, 1.4, 12]}}, "undoped_seebeck_coefficient_microvolt_per_K": {"900 K": 225}, "undoped_seebeck_coefficient_with_scattering_by_density_of_states_microvolt_per_K": {"900 K": 707}, "undoped_seebeck_coefficient_by_axis_microvolt_per_K": {"best conducting": {"900 K": 256}, "second": {"900 K": 162}, "third": {"900 K": 255}}, "undoped_conductivity_over_relaxation_time_1e18_per_ohm_m_s": {"900 K": 0.00063}, "undoped_conductivity_over_relaxation_time_by_axis_1e18_per_ohm_m_s": {"best conducting": {"900 K": 0.00069}, "second": {"900 K": 0.00062}, "third": {"900 K": 0.00058}}, "undoped_carriers_of_each_sign_per_cm3": {"900 K": 1.5e+16}, "fermi_level_above_the_conduction_band_bottom_eV": {"300 K": [-0.12, -0.06, 0.01, 0.12], "600 K": [-0.3, -0.18, -0.06, 0.1], "900 K": [-0.5, -0.32, -0.14, 0.07]}, "conductivity_mass_in_electron_masses": {"300 K": [1.3, 1.3, 1.3, 1.4], "600 K": [1.5, 1.5, 1.5, 1.7], "900 K": [1.8, 1.8, 1.8, 2.0]}, "seebeck_mass_in_electron_masses": {"300 K": [2.8, 2.8, 2.8, 2.6], "600 K": [2.6, 2.6, 2.6, 2.3], "900 K": [2.3, 2.3, 2.3, 2.0]}, "highest_power_factor_over_relaxation_time_1e10_W_per_m_K2_s": {"300 K": 15, "600 K": 28, "900 K": 33}, "doping_at_that_power_factor_per_cm3": {"300 K": 4e+20, "600 K": 5e+20, "900 K": 7e+20}, "seebeck_coefficient_at_that_power_factor_microvolt_per_K": {"300 K": -142, "600 K": -175, "900 K": -185}, "gap_of_these_bands_eV": 1.53}, "ground_state": {"method": "r²SCAN", "program": "dft", "energy_above_hull_meV_per_atom": 0, "magnetic_order": "none"}, "notes_on_the_results": {"notes": ["The bands have a gap of 1.53 eV, against a gap of 1.60 eV without spin–orbit coupling.", "Within 0.3 eV of their bottom, the conduction bands have minima at the zone-boundary point k = (0.5, 0.5, 0) (2 valleys) and at the zone-boundary point k = (0, 0, 0.5) (one valley, 0.03 eV higher). Here k is in the reciprocal axes of the conventional cell. Valleys with a barrier of under 15 meV between them count as one.", "The undoped values hang on the gap, and the coefficient above all on the assumption that electrons and holes have the same relaxation time. At 900 K they hold only for a perfect crystal, since a real one's defects can outnumber so few carriers. At 900 K the coefficient can be tens of μV/K off, since the sums count no state over 18 kT from the Fermi level. At 300 and 600 K the gap is too wide for the sums to give them."]}, "run_times": {"this_property": ["r²SCAN+SOC single point with band energies, 4 runs (8 atoms, 48 k-points): from 17 s (bands at 70 k-points) to 64 s (bands at 152 k-points) on 16 vCPUs (AMD EPYC), summing to 2.7 min.", "BoltzTraP2, band interpolation and Boltzmann transport (8 atoms, 20 bands, 440 irreducible k-points): 12 s on 4 vCPUs (Intel Xeon).", "BoltzTraP2, band interpolation and search for valleys (8 atoms, 20 bands, 440 irreducible k-points): 7 s on 4 vCPUs (Intel Xeon).", "Together these used 45 vCPU-minutes."]}}